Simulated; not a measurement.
{"formula": "CdIn2S4", "space_group": "Fd-3m", "property": "an insulator's quasiparticle gap, as photoemission measures it", "method": {"name": "a repeat of G₀W₀, starting from the crystal as relaxed in r²SCAN", "program": "VASP 6.6.1", "settings": {"start": "r²SCAN"}, "as_run": ["G₀W₀ was repeated only on a coarser k-mesh and with the smaller bases, with no estimate of the repeat's own error. The corrections for finer meshes and for the largest basis are our DFT code's in both results, and are unchecked."], "by_quantity": ["band gap, least direct gap: G₀W₀ from r²SCAN"], "the_first_calculation_in_general": "One step of many-body perturbation theory corrects a starting functional's band edges for screened exchange and correlation. Excitons, phonons and spin–orbit coupling, which usually lower absorption edges, are left out. Started from r²SCAN it averaged 0.1 eV above 24 simple solids' measured gaps, and started from HSE06 0.3, scattering by 0.2. From r²SCAN, shallow filled d levels left gaps too narrow, by 1.4 eV in CuCl and 0.5 in ZnO, probably partly because our basis is incomplete. Our DFT code calculates the quasiparticle levels. Our own scripts extrapolate them in plane waves and k-points, interpolate the corrections onto the crystal's denser bands, and for heavy atoms may estimate spin–orbit coupling from its effect in r²SCAN.", "caveats": ["It is calculated as a normal spinel, with all the Cd on the tetrahedral sites. Real samples can be partly inverted."]}, "caution": "Some of these results are doubtful; see the notes after them.", "values": {"band_gap_by_G₀W₀_from_r²SCAN_in_eV": 2.41, "least_direct_gap_by_G₀W₀_from_r²SCAN_in_eV": 2.56, "excess_of_the_least_direct_gap_over_the_band_gap_by_G₀W₀_from_r²SCAN_in_eV": 0.15}, "structure": {"origin_choice": 2, "cell": {"a": 10.918}, "sites": [["Cd", "8a", 0.125, 0.125, 0.125], ["In", "16d", 0.5, 0.5, 0.5], ["S", "32e", 0.2595, 0.2595, 0.2595]], "relaxed_in": "r²SCAN", "starting_structure": "a measured one from the Crystallography Open Database"}, "notes_on_the_results": {"notes": ["VASP repeated G₀W₀ from r²SCAN on the ground state's structure, with its own PAW files, on 8 k-points. A band edge lies off that mesh, so the two codes are taken to differ there as they do on it. VASP also repeated the runs that extrapolate the basis, up to a cutoff of 165 eV in the screening, on a coarse mesh. The corrections for finer meshes and higher cutoffs are our DFT code's.", "Band gap by G₀W₀: 2.41 eV with VASP's runs in place of those of our DFT code, against 2.34 from our DFT code alone. The least direct gap is 2.56 eV, against 2.49.", "G₀W₀ was repeated only on a coarser k-mesh and with the smaller bases, with no estimate of the repeat's own error. The corrections for finer meshes and for the largest basis are our DFT code's in both results, and are unchecked."]}, "run_times": {"this_calculation": ["VASP, G₀W₀@r²SCAN quasiparticle energies with their ground state, 3 runs (14 atoms): from 2.7 min (1 k-point, 832 bands, 100 eV screening cutoff) to 24 min (2×2×2 k-mesh, 832 bands, 100 eV screening cutoff) on 16 vCPUs, summing to 29 min.", "VASP, G₀W₀@r²SCAN quasiparticle energies with their ground state (14 atoms, 1 k-point, 1,680 bands, 165 eV screening cutoff): 5.5 min on 60 vCPUs (Intel Xeon).", "Together these used 13 vCPU-hours."]}}